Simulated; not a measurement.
{"formula": "Ba2Mg4AgSn3", "space_group": "P-4m2", "property": "Mössbauer parameters", "of": {"nucleus": "119Sn"}, "method": {"name": "r²SCAN", "program": "dft", "known_error": "In our tests its isomer shifts missed 27 measured ones by 0.12 mm/s on average, and its splittings were typically a quarter off, and too large for tin(II)."}, "notes": ["The parameters are for atoms at rest. Velocities are for the γ ray of 23.87 keV. The splitting has the sign of eQVzz, for the excited level's tabulated quadrupole moment Q of −132 mb (Stone, IAEA, INDC(NDS)-0833, 2021). A site's number counts its element's sites in the structure's order.", "The isomer shift is against CaSnO₃ or SnO₂, from the density at the nucleus by a straight line that is fitted to the measured shifts of 27 sites. How well it ranks similar crystals hasn't been tested.", "Spin–orbit coupling is left out, which can move the gradients at and beside Sn. In our tests it moved some heavy elements' by next to nothing, and Bi's in Bi₂Se₃ by over half.", "Where the asymmetry is near 1, the signs and Vzz's axis say little."], "values": {"sites": {"Sn1": {"isomer_shift_mm_per_s": 2.01, "quadrupole_splitting_mm_per_s": 1.49, "Vzz_1e21_V_per_m2": -18.0, "asymmetry": 0, "Vzz_axis": "along c"}, "Sn2": {"isomer_shift_mm_per_s": 1.83, "quadrupole_splitting_mm_per_s": -0.29, "Vzz_1e21_V_per_m2": 3.12, "asymmetry": 0.83, "Vzz_axis": "along c (towards a neighbouring Mg)"}}, "mean_isomer_shift_mm_per_s": 1.89}, "structure": {"cell": {"a": 4.929, "c": 11.8}, "sites": [["Ba", "2g", 0, 0.5, 0.2549], ["Mg", "1a", 0, 0, 0], ["Mg", "1b", 0.5, 0.5, 0], ["Mg", "2g", 0, 0.5, 0.6198], ["Ag", "1c", 0.5, 0.5, 0.5], ["Sn", "1d", 0, 0, 0.5], ["Sn", "2g", 0, 0.5, 0.8609]], "relaxed_in": "r²SCAN", "starting_structure": "a calculated one from the Alexandria database"}, "ground_state": {"method": "r²SCAN", "program": "dft", "energy_above_hull_meV_per_atom": 52, "magnetic_order": "none"}, "notes_on_the_results": {"notes": ["By Löwdin's projections, Sn1's valence shell holds 1.61 s and 3.80 p electrons, of which the p orbital along the axis of Vzz holds 1.35 electrons, and the two across it 1.22 each on average; Sn2's valence shell holds 1.57 s and 3.99 p electrons, of which the p orbital along the axis of Vzz holds 1.34 electrons, and the two across it 1.33 each on average. These counts move charge from anions to cations, so they compare only between sites with like neighbours, and to about 0.03 electron. In our tests an imbalance of under 0.2 electron followed the gradient poorly. In a few test crystals an s electron was worth about +3.6 mm/s of shift, and a p electron −0.4."]}, "run_times": {"this_property": ["r²SCAN single point with electric field gradients, 2 runs (10 atoms): 16 s (648 k-points) and 23 s (1,440 k-points) on 16 vCPUs (AMD EPYC).", "r²SCAN single point (10 atoms, 294 k-points): 46 s on 4 vCPUs (AMD EPYC).", "Together these used 13 vCPU-minutes."]}}